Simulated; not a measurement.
{"property": "core-level binding energies and their shifts (XPS)", "surface": "α-quartz SiO₂(0001) with 9.7 geminal silanols per nm²", "species": "W(NtBu)2(NMe2)2 (bis(tert-butylimido)bis(dimethylamido)tungsten), after a reaction on the surface. It has become C12H31N4W (with H from the slab, bonded to the surface's O). Within the slab 1 O–H bond opened.", "structure_from": "r²SCAN+rVV10 in our DFT code relaxed it, after a search with a learned potential. That search was for the whole adsorbate and met this product on the way, so other products may lie lower, and the barrier to it wasn't calculated. In that functional it lies at -1.49 eV from the clean slab and the free adsorbate.", "series": ["Core levels of the products of the adsorption of compounds of W on α-quartz SiO₂(0001) with 9.7 geminal silanols per nm², changing the ligands", "Core levels of the products of the adsorption of W(NtBu)2(NMe2)2 on hydroxylated SiO₂, changing its form and face"], "slab": "The slab was cut from the bulk crystal, with five planes of Si. Its lowest layers are held at the bulk's places, and their cut bonds are capped with OH. Its top was annealed with the learned potential PET-MAD-S 1.6, and r²SCAN+rVV10 then chose among several forms. Here its cell has 35 Si, 84 O, 58 H, W, 12 C and 4 N in all, on 1.44 nm², which makes 0.70 of the added species per nm².", "definition": "A binding energy is the energy that takes one electron out of that atom's core shell, with the other electrons relaxed and the nuclei held, as in the main line of an X-ray photoelectron spectrum (XPS). It counts from the clean face's vacuum level, with the substrate's own lines held where they are on the clean face, as spectra are aligned in practice. A measured spectrum counts from the sample's Fermi level, and so lies several eV lower, so it's the distances between the lines here, the substrate's included, that compare with one. A shift is this line less the other, so that a positive one is a higher binding energy. Its initial-state part is the change in the depth of the shell's Kohn–Sham level without a hole, and its final-state part is the rest, which is negative where the hole is better screened. Satellites, multiplets and vibrations are left out.", "method": "Plane-wave PAW DFT in VASP 6.6.1, in r²SCAN, HSE06 and PBEsol, all on that one structure, with a cutoff of 450 eV, real-space projectors, Gaussian smearing of 0.05 eV, the Γ point, and the Coulomb kernel cut off across the vacuum. The PAW files are Si_GW, O, H, W_sv_GW, C and N_GW. Each energy is the difference of two self-consistent total energies, with and without the hole (ΔSCF). The hole is spherical and has no spin, and the rest of the core is frozen. The runs have no spin. The electron leaves the slab. Our own classical correction turns the thin slab, with a hole in every cell, into a thick solid with one hole. It treats the hole as a charge in a layered dielectric (after Komsa and Pasquarello, Phys. Rev. Lett. 110, 095505, 2013), whose permittivity is the slab's own answer to a field in r²SCAN. With a hole the bands' fillings are held, with few or no empty bands, so VASP's warnings of too few bands and of their order are expected. The energy is minimised until a step gains under 3 meV, or for at most 16 steps (twice, if those still gain over 30), in PBEsol from the ground state's orbitals, and then in each other functional from the last one's. That aims at the state which grows out of the ground state, though where the hole pulls an empty level down, electrons can drift into it. Charges are Bader's, from critic2, and count the hole's own. They're only a rough guide to a shift, since a hole makes its atom's basin swell, and the border between two atoms of one element moves easily. So a species' gain of Bader electrons overstates what the hole draws from the slab, most of all where its atom is bonded to the surface. A bond here is a distance within about 0.4 Å of the sum of two covalent radii.", "scale": "The calculation gives only differences, so each functional is made to match one measured line of each element, which no shift depends on: W 4f7/2 at 31.4 eV from the Fermi level in tungsten (as given by the X-Ray Data Booklet), with HSE06 made to match r²SCAN on a smaller cell of it; N 1s at 405.52 eV in NH3 gas (as given by Jana and Herbert, 2023); C 1s at 290.84 eV in CH4 gas (as given by Wang and Chong, 2025); O 1s at 539.9 eV in H2O gas (as given by Ozaki et al., 2016); Si 2p3/2 at 107.1 eV in SiH4 gas (our estimate from the 107.3 eV that Ozaki et al., 2016 give for Si 2p, which we take for the doublet's centre).", "known_errors": "Our lab check was on OH, water and small molecules on oxides, half of them on TiO₂. r²SCAN missed 14 measured shifts between two lines of one element in one sample by 0.30 eV on average, or 11% of their mean size (HSE06 by 0.31 eV and PBEsol by 0.29 eV), and by 1.1 at most, and had the right sign in 14 of the 14 of 0.2 eV or more. It missed 4 distances between lines of unlike elements by 0.34 eV on average, or 0.16% (HSE06 by 0.26 eV and PBEsol by 0.53 eV), and by 0.5 at most. That met our own marks. It had no case like this one, with such a species on this sort of substrate, so these values' errors may be larger. A transition metal's own line in a compound is less sure: r²SCAN missed 6 measured shifts of Ti, Cr, Fe and Co between gases by 0.45 eV on average, or 18% (HSE06 by 0.30 eV). The scale of W is set in a metallic crystal, and carries over to other materials less well. On such scales r²SCAN's binding energies of gases were off from measurements by -0.1 to +0.1 eV for Sn, -1.2 to -0.3 eV for Ti, -1.1 to -0.3 eV for Cr, +0.3 to +0.4 eV for Fe and +0.2 to +0.9 eV for Co (at most 0.3%), and no other element was tested. A distance between such a line and another element's has that error too, and shifts between like compounds should be surer. On the molecules by which we chose the PAW files, r²SCAN's shifts differed on average from those of all-electron PySCF, whose whole core relaxes, by 0.07 eV for W (1%; 4 molecules; 0.03 eV in the final-state part alone), 0.04 eV for N (1%; 8 molecules; 0.02 eV in the final-state part alone), 0.05 eV for C (1%; 10 molecules; 0.03 eV in the final-state part alone), 0.03 eV for O (2%; 8 molecules; 0.05 eV in the final-state part alone) and 0.18 eV for Si (7%; 6 molecules; 0.11 eV in the final-state part alone). In tests on a few insulators and semiconductors, a line moved by 0.03 eV on average and 0.16 at most with the holes twice as far apart, at the same coverage (21 holes, in PBEsol); by 0.03 eV on average and 0.10 at most with a thicker slab (9 holes, in PBEsol); by 0.01 eV on average and 0.08 at most with a finer k-mesh (15 holes, in PBEsol); by 0.03 eV on average and 0.13 at most with a cutoff of 600 eV and exact projectors (9 holes, in r²SCAN). Between our thin slabs of one compound, the distance of the substrate's own lines from each other varies by up to about 0.4 eV (0.7 in SrTiO₃). No shift of a surface species from a free molecule was checked against measurements, and such a one also has the error of the face's vacuum level. The lines are for this coverage, and include the field of the species in the other cells. In three PBEsol tests outside metals, a quarter of the coverage moved a line by 0.14 to 0.37 eV, or 14 to 27% of the species' change to the vacuum level. A line also depends on its structure: bonds 0.02 Å shorter moved one molecule's Hf 4f by 0.22 eV.", "substrate": {"about": "Its own lines are of a hole on one atom near the clean slab's middle, which is only 5 Å under its outermost atoms, moved by their initial-state shifts to the mean of that element's atoms there.", "binding_energy_eV": {"Si 2p3/2": {"r²SCAN": 108.69, "HSE06": 108.74, "PBEsol": 108.44}, "O 1s": {"r²SCAN": 538.0, "HSE06": 537.98, "PBEsol": 537.98}}, "electronic_permittivity_in_the_slab's_middle_in_r²SCAN": 2.4, "change_of_the_vacuum_level_from_the_clean_face's_in_r²SCAN_eV": -0.71}, "lines": [{"line": "W 4f7/2", "atom": "W1", "which_is": "W in C12H31N4W, bonded to 4 N, and to O of the surface", "atoms_like_it_with_itself": 1, "bond_lengths_ang": {"N": [1.76, 1.76, 1.99, 2.3], "surface O": [2.12]}, "height_over_the_clean_face's_outermost_heavy_atom_ang": 2.4, "binding_energy_eV": {"r²SCAN": 38.65, "HSE06": 38.84, "PBEsol": 38.32}, "shifts": [{"from": "free W(NtBu)2(NMe2)2's W bonded to 4 N", "eV": {"r²SCAN": 0.51, "HSE06": 0.52, "PBEsol": 0.46}, "initial-state_part_in_r²SCAN_eV": 1.1, "final-state_part_in_r²SCAN_eV": -0.59}], "in_r²SCAN": {"bader_charge_without_and_with_the_hole_e": [2.49, 2.25], "species'_gain_of_bader_electrons_with_the_hole": 0.14, "correction_for_the_hole's_images_already_included_eV": 2.75}}, {"line": "N 1s", "atom": "N2", "which_is": "N in C12H31N4W, bonded to H, 2 C and W", "atoms_like_it_with_itself": 1, "bond_lengths_ang": {"H": [1.02], "C": [1.47, 1.47], "W": [2.3]}, "hydrogen_bonds": ["donated to O, 2.00 Å from the H"], "height_over_the_clean_face's_outermost_heavy_atom_ang": 1.9, "binding_energy_eV": {"r²SCAN": 405.18, "HSE06": 405.29, "PBEsol": 405.23}, "shifts": [{"from": "free W(NtBu)2(NMe2)2's N bonded to 2 C and W", "eV": {"r²SCAN": 1.86, "HSE06": 1.9, "PBEsol": 1.73}, "initial-state_part_in_r²SCAN_eV": 1.88, "final-state_part_in_r²SCAN_eV": -0.02}], "in_r²SCAN": {"bader_charge_without_and_with_the_hole_e": [-1.22, -1.24], "species'_gain_of_bader_electrons_with_the_hole": 0.08, "correction_for_the_hole's_images_already_included_eV": 2.68}}, {"line": "C 1s", "atom": "C3", "which_is": "C in C12H31N4W, bonded to 3 H and N", "atoms_like_it_with_itself": 2, "bond_lengths_ang": {"H": [1.09, 1.1, 1.1], "N": [1.45]}, "height_over_the_clean_face's_outermost_heavy_atom_ang": 2.8, "binding_energy_eV": {"r²SCAN": 290.58, "HSE06": 290.59, "PBEsol": 290.53}, "shifts": [{"from": "free W(NtBu)2(NMe2)2's C bonded to 3 H and N", "eV": {"r²SCAN": -0.29, "HSE06": -0.3, "PBEsol": -0.31}, "initial-state_part_in_r²SCAN_eV": 0.36, "final-state_part_in_r²SCAN_eV": -0.65}], "in_r²SCAN": {"bader_charge_without_and_with_the_hole_e": [0.4, -0.76], "species'_gain_of_bader_electrons_with_the_hole": 0.07, "range_of_the_like_atoms'_initial-state_shifts_from_this_one_eV": [0.0, 0.08], "correction_for_the_hole's_images_already_included_eV": 2.73}}, {"line": "C 1s", "atom": "C4", "which_is": "C in C12H31N4W, bonded to 3 H and N", "atoms_like_it_with_itself": 2, "bond_lengths_ang": {"H": [1.09, 1.09, 1.09], "N": [1.47]}, "height_over_the_clean_face's_outermost_heavy_atom_ang": 2.6, "binding_energy_eV": {"r²SCAN": 291.16, "HSE06": 291.21, "PBEsol": 291.08}, "shifts": [{"from": "free W(NtBu)2(NMe2)2's C bonded to 3 H and N", "eV": {"r²SCAN": 0.3, "HSE06": 0.32, "PBEsol": 0.24}, "initial-state_part_in_r²SCAN_eV": 0.84, "final-state_part_in_r²SCAN_eV": -0.54}], "in_r²SCAN": {"bader_charge_without_and_with_the_hole_e": [0.31, -0.8], "species'_gain_of_bader_electrons_with_the_hole": 0.07, "range_of_the_like_atoms'_initial-state_shifts_from_this_one_eV": [0.0, 0.1], "correction_for_the_hole's_images_already_included_eV": 2.71}}, {"line": "N 1s", "atom": "N5", "which_is": "N in C12H31N4W, bonded to 2 C and W", "atoms_like_it_with_itself": 1, "bond_lengths_ang": {"C": [1.45, 1.45], "W": [1.99]}, "height_over_the_clean_face's_outermost_heavy_atom_ang": 2.2, "binding_energy_eV": {"r²SCAN": 402.92, "HSE06": 402.96, "PBEsol": 403.08}, "shifts": [{"from": "free W(NtBu)2(NMe2)2's N bonded to 2 C and W", "eV": {"r²SCAN": -0.4, "HSE06": -0.42, "PBEsol": -0.41}, "initial-state_part_in_r²SCAN_eV": 0.18, "final-state_part_in_r²SCAN_eV": -0.58}], "in_r²SCAN": {"bader_charge_without_and_with_the_hole_e": [-1.24, -1.18], "species'_gain_of_bader_electrons_with_the_hole": 0.09, "correction_for_the_hole's_images_already_included_eV": 2.72}}, {"line": "N 1s", "atom": "N6", "which_is": "N in C12H31N4W, bonded to C and W", "atoms_like_it_with_itself": 1, "bond_lengths_ang": {"C": [1.43], "W": [1.76]}, "height_over_the_clean_face's_outermost_heavy_atom_ang": 3.8, "binding_energy_eV": {"r²SCAN": 402.06, "HSE06": 402.15, "PBEsol": 402.22}, "shifts": [{"from": "free W(NtBu)2(NMe2)2's N bonded to C and W", "eV": {"r²SCAN": 0.0, "HSE06": 0.02, "PBEsol": -0.05}, "initial-state_part_in_r²SCAN_eV": 0.63, "final-state_part_in_r²SCAN_eV": -0.63}], "in_r²SCAN": {"bader_charge_without_and_with_the_hole_e": [-1.22, -1.11], "species'_gain_of_bader_electrons_with_the_hole": 0.12, "correction_for_the_hole's_images_already_included_eV": 2.75}}, {"line": "N 1s", "atom": "N7", "which_is": "N in C12H31N4W, bonded to C and W", "atoms_like_it_with_itself": 1, "bond_lengths_ang": {"C": [1.45], "W": [1.76]}, "height_over_the_clean_face's_outermost_heavy_atom_ang": 2.8, "binding_energy_eV": {"r²SCAN": 402.64, "HSE06": 402.75, "PBEsol": 402.81}, "shifts": [{"from": "free W(NtBu)2(NMe2)2's N bonded to C and W", "eV": {"r²SCAN": 0.58, "HSE06": 0.61, "PBEsol": 0.53}, "initial-state_part_in_r²SCAN_eV": 1.11, "final-state_part_in_r²SCAN_eV": -0.53}], "in_r²SCAN": {"bader_charge_without_and_with_the_hole_e": [-1.18, -1.08], "species'_gain_of_bader_electrons_with_the_hole": 0.11, "correction_for_the_hole's_images_already_included_eV": 2.74}}, {"line": "C 1s", "atom": "C8", "which_is": "C in C12H31N4W, bonded to N and 3 C", "atoms_like_it_with_itself": 2, "bond_lengths_ang": {"N": [1.43], "C": [1.53, 1.53, 1.54]}, "height_over_the_clean_face's_outermost_heavy_atom_ang": 5.1, "binding_energy_eV": {"r²SCAN": 291.27, "HSE06": 291.38, "PBEsol": 291.34}, "shifts": [{"from": "free W(NtBu)2(NMe2)2's C bonded to N and 3 C", "eV": {"r²SCAN": 0.28, "HSE06": 0.3, "PBEsol": 0.24}, "initial-state_part_in_r²SCAN_eV": 0.79, "final-state_part_in_r²SCAN_eV": -0.51}], "in_r²SCAN": {"bader_charge_without_and_with_the_hole_e": [0.5, -0.64], "species'_gain_of_bader_electrons_with_the_hole": 0.09, "correction_for_the_hole's_images_already_included_eV": 2.88}}, {"line": "C 1s", "atom": "C9", "which_is": "C in C12H31N4W, bonded to 3 H and C", "atoms_like_it_with_itself": 6, "bond_lengths_ang": {"H": [1.09, 1.09, 1.09], "C": [1.54]}, "height_over_the_clean_face's_outermost_heavy_atom_ang": 5.9, "binding_energy_eV": {"r²SCAN": 290.02, "HSE06": 290.07, "PBEsol": 290.02}, "shifts": [{"from": "free W(NtBu)2(NMe2)2's C bonded to 3 H and C", "eV": {"r²SCAN": 0.17, "HSE06": 0.19, "PBEsol": 0.13}, "initial-state_part_in_r²SCAN_eV": 0.71, "final-state_part_in_r²SCAN_eV": -0.54}], "in_r²SCAN": {"bader_charge_without_and_with_the_hole_e": [0.0, -1.08], "species'_gain_of_bader_electrons_with_the_hole": 0.08, "range_of_the_like_atoms'_initial-state_shifts_from_this_one_eV": [-0.11, 0.14], "correction_for_the_hole's_images_already_included_eV": 2.94}}, {"line": "O 1s", "atom": "O10", "which_is": "surface O bonded to Si, and to W of the species", "atoms_like_it_with_itself": 1, "bond_lengths_ang": {"Si": [1.61], "species W": [2.12]}, "hydrogen_bonds": ["accepted from O, 1.79 Å from the H"], "height_over_the_clean_face's_outermost_heavy_atom_ang": 0.3, "binding_energy_eV": {"r²SCAN": 536.27, "HSE06": 536.26, "PBEsol": 536.33}, "shifts": [{"from": "the substrate's own line", "eV": {"r²SCAN": -1.73, "HSE06": -1.72, "PBEsol": -1.65}, "initial-state_part_in_r²SCAN_eV": -0.92, "final-state_part_in_r²SCAN_eV": -0.81}], "in_r²SCAN": {"bader_charge_without_and_with_the_hole_e": [-1.5, -0.87], "correction_for_the_hole's_images_already_included_eV": 2.61}}], "agreement_of_the_functionals": {"shifts_whose_sign_they_agree_on": 9, "shifts_whose_sign_they_disagree_on": 0, "other_shifts_within_0.1_eV_of_zero_in_one_or_more": 1, "their_mean_span": "0.07 eV, or 12% of the shifts' mean size"}, "clean_face's_top_atoms'_binding_energies_in_r²SCAN_eV": ["O bonded to H and Si, 0.3 Å deep: 538.32", "O bonded to 2 Si, 1.5 Å deep: 538.17", "O bonded to 2 Si, 2.3 Å deep: 538.12"], "structure": {"about": "In Å, with z along the outward normal. The atoms with lines are numbered, and the rest of the species and the slab's nearest atoms follow.", "cell_ang": [[12.878, 0.0, 0.0], [-6.439, 11.153, 0.0], [0.0, 0.0, 27.0]], "atoms": ["W1 0.00 0.00 0.00", "N2 -2.02 0.96 -0.53", "C3 2.62 -1.55 0.39", "C4 -3.19 0.47 0.22", "N5 1.95 -0.38 -0.13", "N6 0.05 1.05 1.41", "N7 -0.59 -1.60 0.42", "C8 0.15 1.72 2.68", "C9 1.22 1.02 3.54", "O10 0.07 0.47 -2.06", "H -2.15 0.68 -1.50", "C 0.55 3.18 2.46", "C -1.20 1.65 3.41", "H 2.19 1.07 3.05", "H 0.96 -0.03 3.69", "H 1.30 1.50 4.51", "H -0.19 3.70 1.85", "H 0.65 3.70 3.41", "H 1.51 3.23 1.94", "H -1.51 0.62 3.54", "H -1.97 2.18 2.84", "H -1.13 2.12 4.39", "C -2.51 -2.67 1.49", "C -0.99 -2.69 1.29", "C -0.30 -2.53 2.65", "C -0.60 -4.01 0.64", "H -2.83 -1.76 1.99", "H -3.02 -2.75 0.53", "H -2.80 -3.52 2.10", "H 0.79 -2.53 2.52", "H -0.59 -1.59 3.11", "H -0.58 -3.35 3.31", "H -1.14 -4.15 -0.30", "H -0.85 -4.84 1.30", "H 0.47 -4.05 0.42", "C -1.98 2.43 -0.46", "H -3.34 -0.59 0.00", "H -3.01 0.59 1.29", "H -4.09 1.03 -0.06", "H -2.86 2.87 -0.94", "H -1.08 2.81 -0.93", "H -1.95 2.72 0.59", "C 2.80 0.79 -0.09", "H 2.01 -2.44 0.21", "H 2.79 -1.47 1.48", "H 3.59 -1.69 -0.08", "H 2.35 1.62 -0.66", "H 3.78 0.58 -0.53", "H 2.95 1.15 0.94", "Si 0.73 -0.36 -3.27", "H 0.22 2.19 -2.51", "O -3.43 -0.14 -2.81", "H 4.68 0.67 -2.58", "H -6.70 6.67 -2.40", "H 3.39 -1.27 -2.44", "O 0.54 3.10 -2.71", "H -4.54 3.84 -2.56", "O 4.35 -1.08 -2.43", "H 2.45 3.49 -2.45", "O 1.95 0.51 -3.91", "H -3.85 -1.00 -2.63", "O -4.92 2.10 -2.43", "O -0.35 -0.61 -4.49", "O -8.71 6.32 -2.68", "H -2.10 5.06 -2.40", "O 5.08 1.55 -2.74", "O 1.50 -1.73 -2.86", "Si -4.04 1.19 -3.47", "O -5.74 6.83 -2.37", "O -1.14 5.23 -2.35", "O -2.74 2.05 -3.89", "O -4.10 4.70 -2.72", "O 3.40 3.67 -2.41"]}, "run_times": ["the ground state of a slab in VASP, in PBEsol and then r²SCAN and then HSE06, with its answer to a field (194 atoms): 3,245 s on 16 vCPUs (Intel Xeon).", "a core hole of a slab in VASP, in PBEsol and then r²SCAN and then HSE06, 10 runs (194 atoms): 1,513 to 2,881 s each on 16 vCPUs (AMD EPYC, Intel Xeon)."]}